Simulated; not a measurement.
{"step": "Al(CH3)2Cl2* → Al(CH3)2Cl* + Cl*", "face": "Ni₂Al₃(10-11)", "about": "Part of a network of reactions for the thermal atomic layer deposition of Ni2Al3 on itself. The slab was cut from the crystal at rev-vdW-DF2's lattice (a = 4.023, c = 4.895 Å), and is 8.5 Å thick, with its lowest 56% of atoms held and Al outermost. In rev-vdW-DF2 it had the lowest surface energy of 27 endings of 9 low-index faces that aren't polar, each in its smallest cell, at chemical potentials midway between those of the film's equilibria with its two neighbouring solids. In rev-vdW-DF2's tests of this slab with Cl, CO and an adatom, a finer k-mesh than the energies' moved an energy of adsorption by up to 0.01 eV (0.9%), a wider cell (where the site was the same) by 0.01 eV (0.9%), and more held layers by 0.04 eV (2.9%), where the percentages are of those energies' mean size.", "method": "Plane-wave PAW DFT in our DFT code. rev-vdW-DF2 made the structures and vibrations, from starts that learned potentials proposed, and r²SCAN+rVV10, optB88-vdW and RPBE are single points on those structures. optB88-vdW is close kin to rev-vdW-DF2, so their agreement shows little, and RPBE has no dispersion, so it binds large fragments too weakly. A star marks what is adsorbed. Each fragment is alone in its cell on a clean face, where a film that grows is crowded and rough. Energies are electronic, with no zero-point energy unless they say so. The slab is Al60Ni30, with its lowest 50 atoms held, in a cell of 1.21 nm² by 27.5 Å, with a dipole correction. Its k-mesh is 2×2 shifted for structures and 3×3 for energies, which are extrapolated from a Gaussian smearing of 0.2 eV. Each energy had a search for lower electronic states. rev-vdW-DF2's also tested for a magnet, and the other methods have spin only where it found one. Wavenumbers are with the slab held still, so by the reduced mass the stretch of a bond to one of its atoms is too low, by up to about half where that atom is much the lighter. Reactants and products are each at their lowest found, and apart, from runs that aren't among those timed here. For a metal complex that any cycle doses, a whole silane, H2, O2, O3 and N2O, that is only among the forms in which it lands from the gas. Atoms count as bonded within 1.22 times the sum of their covalent radii plus 0.1 Å, and hollows of different stacking aren't told apart.", "search": "The learned potential PET-MAD began 18 scans and 40 guesses with the bonds half made, and refined the lowest, which it also tried at 24 other places. Another learned potential climbed from 32 copies of the lowest tops. DFT tried 2 of the lowest paths, and a lower one may exist. Moves between sites and conformers are taken to be faster than the step. One calculator jumped between all these structures, which is the likely cause of any warning on its trajectory's energy.", "known_errors": ["Against 15 barriers of small molecules on Ru, Rh, Ir and NiAl, derived from measurements (three are those of functionals that match molecular beams, one of them RPBE), the mean absolute error was 0.41 eV (46% of the mean size) in rev-vdW-DF2, 0.50 (55%) in r²SCAN+rVV10, 0.35 (39%) in optB88-vdW and 0.16 (18%) in RPBE. On average rev-vdW-DF2 put the 7 from the gas 0.56 eV (77%) too low, the 5 splittings on the surface 0.29 eV (31%) too low and the 3 recombinations 0.28 eV (22%) too high. In rev-vdW-DF2, 29 differences between them of over 0.2 eV (0.87 on average) were 58% off, and 86% had the right sign. So rev-vdW-DF2 missed our pass mark (0.2 eV and 25%, with differences under 50% off and 85% right in sign). RPBE met it. Trends between faces are barely tested. No measured case had a halogen, a precursor or a large ligand, or was on Mo or a silicide.", "In all 26 whole reactions that were checked against tabulated enthalpies (of metal halides, carbonyls and RuO₄), all four methods put the way from the gaseous precursor to the film too far uphill, by a mean 1.6 to 1.9 eV a molecule (47% to 57% of the mean size). Their spread doesn't show this error, and how it's shared among the steps is unknown.", "A random 162 steps were searched again on PET-MAD alone, about three times as hard and from another seed. In rev-vdW-DF2 its top was over 0.1 eV lower (about 14% of a typical barrier) in 24, and that much higher in 11. Only 10 of the lower ones were converged saddles that lead to the products, and those were at most 0.5 eV lower.", "As a test of the program alone, VASP made r²SCAN+rVV10 single points on the same structures for 1099 steps of smaller fragments without spin. Its barriers differed from our DFT code's by a mean 0.004 eV (0.6% of their mean size), and by at most 0.03."], "outcome": "The top is a saddle that was converged on DFT's forces, with a negative curvature along its mode. DFT relaxations from its two sides gave the structures before and after it. Those could stop at 0.05 eV/Å, so either may be a shelf and no true minimum.", "top_above_the_reactants_eV": {"rev-vdW-DF2": 0.11, "r²SCAN+rVV10": 0.11, "optB88-vdW": 0.16, "RPBE": 0.27, "range": "0.16 eV, 98% of their mean size (0.05 eV without RPBE)"}, "reaction_energy_eV": {"rev-vdW-DF2": -0.33, "r²SCAN+rVV10": -0.33, "optB88-vdW": -0.27, "RPBE": -0.25, "range": "0.08 eV, 27% of their mean size (0.06 eV without RPBE)", "signs": "agree"}, "rates": {"about": "By transition-state theory, at kT/h over the highest in free energy of the top and the two sides, with no tunnelling, diffusion or count of equivalent paths. Where two fragments meet, a constant is per site, and is to be multiplied by both coverages. The adsorbate's atoms vibrate harmonically on a rigid slab, with imaginary modes and those under 50 cm⁻¹ raised to that, which understates the entropy of what is loosely bound.", "°C": [200, 300, 400], "forward": {"rev-vdW-DF2_zero_point_change_to_the_top_eV": -0.01, "rev-vdW-DF2_prefactor_over_the_top_at_300_°C_per_s": "1.1e+12", "log10_rate_constant_per_s": {"rev-vdW-DF2": [11.0, 11.2, 11.4], "r²SCAN+rVV10": [11.0, 11.2, 11.3], "optB88-vdW": [10.4, 10.7, 10.9], "RPBE": [9.3, 9.8, 10.2], "range": [1.7, 1.4, 1.2], "range_without_RPBE": [0.6, 0.5, 0.5]}}, "backward": {"rev-vdW-DF2_zero_point_change_to_the_top_eV": 0.01, "rev-vdW-DF2_prefactor_over_the_top_at_300_°C_per_s": "9.9e+12", "log10_rate_constant_per_s": {"rev-vdW-DF2": [8.3, 9.1, 9.7], "r²SCAN+rVV10": [8.2, 9.0, 9.6], "optB88-vdW": [8.3, 9.1, 9.7], "RPBE": [7.4, 8.4, 9.1], "range": [0.9, 0.7, 0.6], "range_without_RPBE": [0.1, 0.1, 0.1]}}}, "in_rev-vdW-DF2": {"apart": {"Al(CH3)2Cl2*": "Cl to 1 Al (×2)", "Al(CH3)2Cl*": "Al to 2 Al; C to 1 Al; Cl to 1 Al", "Cl*": "Cl to 2 Al"}, "along_the_path": {"before": {"eV_against_the_top_on_the_structures_mesh": -0.05, "parting_Al1–Cl10_Å": 2.62, "bonded": "Al to 4 Al; Cl to 1 Al (×2)"}, "top": {"eV_against_the_top_on_the_structures_mesh": 0.0, "parting_Al1–Cl10_Å": 3.06, "bonded": "Al to 3 Al; Cl to 1 Al (×2)"}, "after": {"eV_against_the_top_on_the_structures_mesh": -0.04, "parting_Al1–Cl10_Å": 3.35, "bonded": "Al to 2 Al; Cl to 2 Al; Cl to 1 Al"}}, "at_the_top": {"bonds_to_the_slab_Å": {"Al1–Al(s)": [2.94, 3.02, 3.17], "Cl10–Al(s)": [2.29], "Cl11–Al(s)": [2.32]}, "own_bonds_Å": {"Al1–C2": 1.98, "Al1–C6": 1.98, "Al1–Cl11": 2.43}, "bader_charge_e": -1.36, "bader_charges_e": {"Al1": 1.81, "C2": -0.71, "C6": -0.69, "Cl10": -0.85, "Cl11": -0.89}, "work_function_eV": {"clean": 3.87, "with_it": 4.19}, "largest_move_of_a_slab_atom_Å": 0.38, "wavenumbers_cm-1": "37i 45 62 75 83 89 100 111 119 161 173 185 208 241 257 529 580 645 655 676 699 1159 1173 1386 1391 1395 1399 2917 2918 2985 2995 3020 3026", "structure_Å": "Al1 0.00 0.00 2.47; C2 1.73 -0.50 3.30; H3 2.06 -1.51 3.03; H4 1.56 -0.49 4.39; H5 2.55 0.20 3.08; C6 -1.46 0.98 3.39; H7 -1.50 2.04 3.13; H8 -2.44 0.53 3.20; H9 -1.26 0.90 4.48; Cl10 1.32 2.75 2.21; Cl11 -1.00 -2.21 2.41; Al(s) -1.26 0.87 -0.05; Al(s) 1.34 1.72 0.17; Al(s) -0.73 -1.79 0.15"}}, "run_times": ["a search for a fragment's poses with the learned potential PET-MAD (101 atoms): 785 s on 16 vCPUs (Intel Xeon).", "a search for a step's saddles with the learned potential PET-MAD (101 atoms): 966 s on 16 vCPUs (Intel Xeon).", "rev-vdW-DF2 search for a saddle and its ends in our DFT code, with the learned potential PET-MAD choosing the steps, 2 runs (101 atoms): 346 to 404 s each on 16 vCPUs (AMD EPYC).", "rev-vdW-DF2 relaxation of a slab in our DFT code (90 atoms): 31 s on 16 vCPUs (AMD EPYC).", "rev-vdW-DF2 single point on a slab in our DFT code, with a search for lower electronic states, 3 runs (90 to 101 atoms): 22 to 587 s each on 16 vCPUs (AMD EPYC, Intel Xeon).", "r²SCAN+rVV10 single point on a slab in our DFT code, with a search for lower electronic states, 2 runs (90 to 101 atoms): 209 to 610 s each on 16 vCPUs (Intel Xeon).", "optB88-vdW single point on a slab in our DFT code, with a search for lower electronic states, 2 runs (90 to 101 atoms): 123 to 237 s each on 16 vCPUs (Intel Xeon).", "RPBE single point on a slab in our DFT code, with a search for lower electronic states, 2 runs (90 to 101 atoms): 64 to 205 s each on 16 vCPUs (Intel Xeon).", "searches for saddles and their ends with a learned potential, and not DFT (101 atoms): 24 s on one shared H100.", "rev-vdW-DF2 force constants of an adsorbate by finite differences in our DFT code, 2 runs (101 atoms): 859 to 1,086 s each on 16 vCPUs (Intel Xeon)."]}